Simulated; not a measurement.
{"material": "amorphous Si₅₇Al₃₈B₅ oxide", "nominal_atomic_percent": {"Al": 13.64, "B": 1.8, "O": 64.09, "Si": 20.47}, "how_its_cells_were_made": "The learned potential PET-MAD-S 1.6 cooled 6 melts of about 103 atoms (starting temperature 4000 to 4500 K) at 110 to 120 K/ps, with its pressure corrected to DFT's, to 45% of their starting temperature, and then to 300 K in a few ps. VASP, in r²SCAN+rVV10 without spin, then relaxed each glass's atoms and volume at 0 K. Springs kept the hot anions from pairing. So fast a quench leaves more disorder than a real glass has, and the composition may really crystallise or unmix.", "cell": "Number 6 of 6. One cell's values scatter about the glass's.", "atoms_in_the_cell": {"Al": 14, "B": 2, "O": 66, "Si": 21}, "structure": {"method": "A learned potential's quench, last relaxed in r²SCAN+rVV10 by our DFT code.", "cubic_cell_side_angstrom": 11.172, "positions_angstrom": {"Al": [[3.27, 3.77, 0.0], [9.76, 11.14, 2.61], [11.01, 6.85, 4.39], [10.32, 5.85, 8.37], [5.73, 4.59, 10.08], [10.79, 4.09, 6.28], [7.31, 7.76, 10.83], [5.99, 0.73, 8.17], [7.17, 0.14, 0.27], [1.62, 4.98, 4.05], [5.59, 9.21, 1.29], [0.79, 8.49, 7.08], [0.13, 1.8, 4.03], [0.23, 9.95, 5.21]], "B": [[1.8, 3.06, 2.45], [10.34, 10.84, 7.88]], "O": [[6.91, 5.34, 7.2], [9.04, 2.59, 9.39], [1.5, 6.7, 3.56], [7.38, 1.49, 7.51], [11.03, 11.17, 4.07], [5.71, 4.32, 3.68], [8.04, 4.55, 4.88], [2.28, 8.28, 7.87], [11.16, 10.18, 6.99], [7.71, 7.87, 3.64], [5.82, 10.27, 7.72], [4.56, 1.66, 7.96], [4.33, 5.28, 11.09], [10.96, 8.21, 5.48], [7.67, 5.52, 2.48], [0.36, 5.35, 5.23], [8.47, 10.39, 3.39], [1.16, 8.59, 1.87], [2.69, 3.18, 1.49], [8.5, 0.95, 1.08], [10.11, 1.79, 2.7], [6.93, 9.58, 0.14], [2.15, 5.88, 8.66], [1.87, 9.43, 5.56], [0.03, 2.67, 5.45], [6.98, 9.73, 5.37], [4.46, 6.69, 7.72], [9.94, 6.73, 3.1], [0.86, 3.93, 2.87], [6.36, 6.44, 9.56], [10.52, 10.34, 1.32], [6.61, 7.87, 7.15], [9.02, 3.37, 6.91], [0.3, 4.44, 7.92], [3.4, 11.09, 4.46], [3.18, 4.43, 4.36], [7.27, 4.09, 10.63], [3.16, 6.85, 1.5], [5.03, 4.2, 8.54], [9.96, 0.94, 7.59], [4.94, 3.36, 5.99], [7.8, 2.96, 2.74], [6.35, 0.87, 9.94], [9.53, 5.66, 6.77], [5.73, 0.76, 1.1], [3.57, 7.56, 10.07], [3.28, 8.61, 3.5], [3.7, 0.6, 10.56], [5.95, 9.63, 2.9], [2.02, 3.68, 9.99], [10.78, 7.61, 8.29], [9.56, 5.19, 9.75], [1.61, 10.34, 11.15], [4.51, 9.0, 5.8], [8.37, 7.46, 1.02], [4.35, 2.14, 3.66], [4.81, 2.94, 10.85], [2.74, 3.55, 7.42], [3.98, 9.45, 0.72], [3.07, 0.34, 1.89], [5.64, 7.48, 0.67], [11.0, 8.46, 10.73], [1.81, 1.88, 3.32], [9.47, 3.44, 0.65], [8.53, 8.03, 9.58], [9.96, 10.15, 8.99]], "Si": [[8.19, 4.78, 6.45], [4.18, 6.89, 0.24], [7.29, 4.33, 3.44], [0.46, 9.44, 0.68], [5.96, 9.24, 6.53], [4.51, 3.56, 4.45], [4.35, 3.18, 7.51], [8.91, 2.39, 1.73], [8.83, 3.89, 10.38], [3.15, 7.14, 8.56], [5.08, 1.36, 10.92], [8.8, 2.03, 7.9], [7.27, 9.42, 3.8], [2.32, 7.73, 2.56], [10.0, 8.58, 9.47], [3.28, 1.01, 3.31], [8.45, 6.94, 2.51], [6.08, 6.57, 7.94], [3.33, 9.51, 4.85], [3.09, 10.74, 0.47], [1.86, 4.31, 8.53]]}}, "density": {"method": "The volume that VASP's r²SCAN+rVV10 gave after the learned potential's quench.", "known_error": "It was 4% from the measured density (root mean square) in 45 oxide glasses and dense films.", "g_per_cm3": 2.44}, "thermal_conductivity": {"method": "Calculated by the harmonic theory of Allen and Feldman, in r²SCAN+rVV10 without spin, by our plane-wave PAW DFT code. That relaxed the cell's atoms again at its volume, to 0.003 eV/Å, and found its force constants by perturbation theory, at 500 eV and Γ. They were interpolated to 4×4×4 wavevectors, with the long-ranged forces of the Born charges. A mode's diffusivity sums its couplings to the others by the heat flux, and we gave that sum's delta function a Gaussian's standard deviation of 1.4 meV, which is four spacings of the lower half of the modes. The modes have Bose–Einstein statistics, and the structure is frozen at every temperature. Anharmonicity, the long free paths of sound waves, any electrons' heat and a film's interfaces are left out.", "known_error": "It usually reads low, and it failed its check on films. For about 55 bulk oxide glasses at room temperature, it gave a median 0.8 of the measured value, and 0.65 to 1.1 for eight in ten. About a quarter of those were measured as diffusivities, which we multiplied by our own heat capacities. For 19 oxide and nitride films the median was 0.8 too, but that range was 0.5 to 1.6, and it predicted the changes between one laboratory's films no better than assuming none. In–Zn and In–Ga–Zn oxides read 0.45 to 0.75, and no oxide of Hf or Zr could be checked. Other temperatures are nearly unchecked, and the cold values can be much lower still, as Si₃N₄'s was at 100 K.", "at_300_k_w_per_m_k": 0.988, "along_x_y_and_z_at_300_k_w_per_m_k": [0.972, 1.02, 0.971], "by_temperature_w_per_m_k": {"100 K": 0.471, "150 K": 0.669, "200 K": 0.81, "250 K": 0.912, "300 K": 0.988, "400 K": 1.09, "500 K": 1.15, "600 K": 1.19}}, "dielectric_response": {"method": "Perturbation theory in r²SCAN+rVV10 by our DFT code, on a shifted 2×2×2 mesh, with the ions' part from the harmonic modes at Γ. One soft mode can dominate that part in a cell.", "known_error": "These weren't themselves checked against measurements. In 356 oxide cells both constants were a median 2% above those of a method in VASP, whose static constant erred by about 25% against measured oxides. That one was 1.6 to 1.8 times too high for five of nine films with much La or Zr, and only 0.4 to 0.6 of the four highest measured constants, those of Nb₂O₅, SrTa₂O₆, LaLuO₃ and a bismuth borate.", "electronic_dielectric_constant": 2.32, "static_dielectric_constant": 5.58, "mean_born_charges_e": {"Al": 2.71, "B": 2.22, "O": -1.67, "Si": 3.24}}, "run_times": ["r²SCAN+rVV10 relaxation, perturbation theory with a field and Allen–Feldman sums in our DFT code (103 atoms): 395 s on 16 vCPUs (AMD EPYC)."]}